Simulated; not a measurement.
{"title": "Ge₂H₆(g) → GeH₃* + GeH₃*, at whichever two nearby dimer atoms give the lowest path (bare Ge and bare Ge) on Si(001)-2×1, with its top layer of Ge", "sort": "dissociative adsorption", "process": "epitaxy on Si from the vapour, or its doping, pretreatment or contamination", "equation": "Ge₂H₆(g) → GeH₃* + GeH₃*", "surface": "Si(001)-2×1, with its top layer of Ge: rows of dimers, eight to a cell. It is clean. The site is whichever two nearby dimer atoms give the lowest path (Ge and Ge), which are bare. In the equation, * marks a group on the surface.", "molecules": ["digermane"], "series": [{"series": "dissociative adsorption, as the top layers change (reaction: Ge₂H₆(g) → GeH₃* + GeH₃*; crystal: Si; face: (001)-2×1; cover of the other sites: none; site: whichever two nearby dimer atoms give the lowest path)", "what_changes": "the top layers", "here": "with its top layer of Ge, at whichever two nearby dimer atoms give the lowest path (bare Ge and bare Ge)"}, {"series": "dissociative adsorption, as the reaction changes (crystal: Si; face: (001)-2×1; cover of the other sites: none; top layers: with its top layer of Ge; at whichever two nearby dimer atoms give the lowest path (bare Ge and bare Ge))", "what_changes": "the reaction", "here": "Ge₂H₆(g) → GeH₃* + GeH₃*"}], "method": {"slab": "The slab has 7 atomic layers, and was built at the bulk's r²SCAN+rVV10 lattice constants. Its lowest two layers are held, as is the underside's ending of H. The top's reconstruction and cover were chosen, and weren't tested against others. For this record DFT relaxed all but the 64 held atoms of the slab's 144 (Ge₁₆Si₉₆H₃₂), in a periodic cell of 15.37 by 15.37 Å at 90° (2.36 nm²) that is 27.5 Å high.", "dft": "Plane-wave PAW DFT in our DFT code, with a cutoff of 510 eV (around which the plane waves fade out), the single k-point (0.25, 0.25), Gaussian smearing of 0.02 eV and a dipole correction. Each gas is one molecule in a box, at the same cutoff. Structures were converged on r²SCAN+rVV10's own forces, to 0.03 eV/Å unless a doubt says otherwise, by our optimiser, in which a learned potential only chooses the next point. Each energy is then a single point with a search for lower electronic states, magnetic ones included. The values in HSE06-D3(BJ), rev-vdW-DF2 and RPBE are such single points on r²SCAN+rVV10's structures, and not those methods' own minima or saddles. RPBE has no dispersion term, so can put a state that dispersion binds, as it does a large adsorbed molecule, far too high.", "search": "Paths were searched with the potential PET-MAD (PET-MAD-S 1.6, learned from r²SCAN without spin), with D3(BJ) added. From 10 choices of reacting atoms it relaxed 112 poses with the bonds half made, tried to climb from 18 of them to saddles, and drove the bonds from 26 other starts, and found 12 paths, repeats included. The choices were of these sorts: the two halves go to the two atoms of one dimer; the two halves go to neighbouring atoms of two dimers in one row; the two halves go to facing atoms of two dimer rows; the two halves go to opposite ends of two neighbouring dimers. 4 of the lowest paths were then tried in DFT. The record gives one that runs downhill from the gas if there is one, and otherwise the lowest, preferring those without side reactions. Each saddle has a negative curvature in DFT, and was followed down on both sides. A lower path, or another reaction altogether, may exist. Any barrier between the gas and the path's start wasn't searched for in DFT.", "zero_point_terms": "They are harmonic, from the vibrations of 16 atoms at and around the reacting bonds, with all the others held. Each is for r²SCAN+rVV10's own states, and needn't suit a method whose value is between others.", "warnings": "The optimiser's points go through the program's interface for dynamics, which can warn of a trajectory's energy whenever the search jumps to an unrelated structure. A real change of electronic state at a given structure shows against its single point, and is then listed as a doubt."}, "known_errors": ["This sort of step missed our check against measurements. Against 3 measured activation energies of hydrides' and HCl's sticking on Si(001) and Ge(001), with zero-point terms added and the lowest of our mechanisms for each, r²SCAN+rVV10 was off by 0.33 eV on average (98% of their mean size), and too low in each. On the same structures the error was 0.26 eV (77%) in HSE06-D3(BJ), 0.21 eV (62%) in rev-vdW-DF2, 0.19 eV (57%) in RPBE. An apparent activation energy of sticking is only a rough measure of the saddle's energy from the gas.", "In 94 random steps of this kind, a second search with two to four times the tries found a path more than 0.1 eV lower, or one with no barrier, in 6, where barriers averaged 1.0 eV. Six slower ones hadn't ended, and neither search can find a mechanism that wasn't among its routes.", "On our structures, mostly of non-metals, VASP's single points repeated 133 of r²SCAN+rVV10's barriers to 0.008 eV on average (1% of their mean size), and 159 reaction energies to 0.012 eV (1%). A finer k-mesh moved such values by under 0.01 eV on average (under 1%), and by 0.17 eV at most.", "Energies are electronic ones, extrapolated to no smearing, with no zero-point, thermal or entropy terms and no spin–orbit coupling. They hold for this slab and coverage, and the slab's size wasn't varied for this case."], "reacting_bonds": {"site_and_mechanism": "the two halves go to facing atoms of two dimer rows", "bonds_to_form": ["Ge145–Ge11", "Ge146–Ge10"], "bonds_to_break": ["Ge145–Ge146"]}, "outcome": "One saddle was found on the path.", "values": [{"quantity": "barrier", "definition": "The energy of the saddle less that of the adsorbed complex. The path itself starts 0.09 eV above the latter, and no barrier between those two was calculated.", "eV": {"r²SCAN+rVV10": 0.63, "HSE06-D3(BJ)": 0.61, "rev-vdW-DF2": 0.65, "RPBE": 0.84}, "agreement": "The slab's 3 methods with dispersion span 0.04 eV, or 6% of r²SCAN+rVV10's value.", "zero_point_term_to_add_eV": {"r²SCAN+rVV10": 0.01}}, {"quantity": "saddle's energy from the gas", "definition": "The energy of the saddle less that of the reactants apart. It's negative where the saddle lies below the gas's level.", "eV": {"r²SCAN+rVV10": 0.0, "HSE06-D3(BJ)": -0.2, "rev-vdW-DF2": 0.09, "RPBE": 0.99}, "agreement": "The slab's 3 methods with dispersion disagree on the sign, and span 0.29 eV.", "zero_point_term_to_add_eV": {"r²SCAN+rVV10": 0.01}}, {"quantity": "reverse barrier", "definition": "The energy of the saddle less that of the path's end.", "eV": {"r²SCAN+rVV10": 1.49, "HSE06-D3(BJ)": 1.45, "rev-vdW-DF2": 1.32, "RPBE": 1.54}, "agreement": "The slab's 3 methods with dispersion span 0.17 eV, or 11% of r²SCAN+rVV10's value.", "zero_point_term_to_add_eV": {"r²SCAN+rVV10": -0.02}}, {"quantity": "largest rise", "definition": "Each method's own largest rise from one state to a later one, between the reactants and the products, among the states that it calculated. In r²SCAN+rVV10 it's from the adsorbed complex to the saddle.", "eV": {"r²SCAN+rVV10": 0.63, "HSE06-D3(BJ)": 0.61, "rev-vdW-DF2": 0.65, "RPBE": 0.99}, "agreement": "The slab's 3 methods with dispersion span 0.04 eV, or 6% of r²SCAN+rVV10's value.", "zero_point_term_to_add_eV": {"r²SCAN+rVV10": 0.01}}, {"quantity": "adsorption energy", "definition": "The energy of the adsorbed complex less that of the reactants apart. It's negative where the gas binds, before it reacts. Only places near the reacting sites were searched.", "eV": {"r²SCAN+rVV10": -0.63, "HSE06-D3(BJ)": -0.81, "rev-vdW-DF2": -0.56, "RPBE": 0.15}, "agreement": "The slab's 3 methods with dispersion agree on the sign, and span 0.25 eV, or 40% of r²SCAN+rVV10's value. RPBE, without dispersion, has the opposite sign to r²SCAN+rVV10.", "zero_point_term_to_add_eV": {"r²SCAN+rVV10": 0.0}}, {"quantity": "reaction energy", "definition": "The energy of the path's end less that of the reactants apart. It's negative where the step releases energy. The product is the minimum in which this path ends, and may not be the lowest.", "eV": {"r²SCAN+rVV10": -1.5, "HSE06-D3(BJ)": -1.65, "rev-vdW-DF2": -1.23, "RPBE": -0.55}, "agreement": "The slab's 3 methods with dispersion agree on the sign, and span 0.42 eV, or 28% of r²SCAN+rVV10's value. RPBE, without dispersion, has the same sign as r²SCAN+rVV10.", "zero_point_term_to_add_eV": {"r²SCAN+rVV10": 0.04}}, {"quantity": "reaction energy to the lowest product found", "definition": "The same equation's energy, to the lowest product of a separate search over sites and conformers, which a learned potential proposed and DFT relaxed. No path to that product was calculated. This case's series take this value. Its route or site, before it relaxed: the two halves go to the two atoms of one dimer. In it Ge11 is bonded to Si27, Si23, Ge145 and Ge12; Ge12 is bonded to Si28, Si24, Ge146 and Ge11; Ge145 is bonded to H150, H151, H152 and Ge11; Ge146 is bonded to H148, H149, H147 and Ge12.", "eV": {"r²SCAN+rVV10": -2.01, "HSE06-D3(BJ)": -2.21, "rev-vdW-DF2": -1.72, "RPBE": -1.09}, "agreement": "The slab's 3 methods with dispersion agree on the sign, and span 0.49 eV, or 24% of r²SCAN+rVV10's value. RPBE, without dispersion, has the same sign as r²SCAN+rVV10."}], "rate_constants": {"about": "log₁₀ of rates in s⁻¹ over one saddle at one site, by harmonic transition-state theory. Each takes its method's energies, and r²SCAN+rVV10's quantum vibrations of the atoms that the zero-point terms cover, with those under 50 cm⁻¹ raised to that. The spread is that of the methods with dispersion. It isn't the whole error, since tunnelling, other paths, anharmonic motion and the other atoms' entropy are left out. None is given where a barrier is too low for the theory, or from a molecule that the method binds by under 3kT. They haven't been checked against measurements, and aren't rates of growth or etching.", "tables": [{"of": "From the gas over the saddle. It's for a free site and an ideal gas at 1 Torr, and holds while adsorbed molecules mostly desorb again. None is given where they would mostly fill the site.", "rates": [{"celsius": 400, "log10_per_second": {"r²SCAN+rVV10": 0.9, "HSE06-D3(BJ)": 2.4, "rev-vdW-DF2": 0.2, "RPBE": -6.5}, "spread_in_decades": 2.2}, {"celsius": 600, "log10_per_second": {"r²SCAN+rVV10": 1.1, "HSE06-D3(BJ)": 2.3, "rev-vdW-DF2": 0.6, "RPBE": -4.6}, "spread_in_decades": 1.7}, {"celsius": 800, "log10_per_second": {"r²SCAN+rVV10": 1.3, "HSE06-D3(BJ)": 2.2, "rev-vdW-DF2": 0.9, "RPBE": -3.4}, "spread_in_decades": 1.3}, {"celsius": 1000, "log10_per_second": {"r²SCAN+rVV10": 1.4, "HSE06-D3(BJ)": 2.2, "rev-vdW-DF2": 1.1, "RPBE": -2.5}, "spread_in_decades": 1.1}]}, {"of": "From the adsorbed complex over the saddle. The molecule can desorb instead, so this doesn't rank gases by how readily they react.", "rates": [{"celsius": 400, "log10_per_second": {"r²SCAN+rVV10": 7.5, "HSE06-D3(BJ)": 7.7, "rev-vdW-DF2": 7.4, "RPBE": null}, "spread_in_decades": 0.3}, {"celsius": 600, "log10_per_second": {"r²SCAN+rVV10": 8.6, "HSE06-D3(BJ)": 8.8, "rev-vdW-DF2": 8.5, "RPBE": null}, "spread_in_decades": 0.3}, {"celsius": 800, "log10_per_second": {"r²SCAN+rVV10": 9.3, "HSE06-D3(BJ)": 9.4, "rev-vdW-DF2": 9.2, "RPBE": null}, "spread_in_decades": 0.2}, {"celsius": 1000, "log10_per_second": {"r²SCAN+rVV10": 9.8, "HSE06-D3(BJ)": 9.9, "rev-vdW-DF2": 9.7, "RPBE": null}, "spread_in_decades": 0.2}]}, {"of": "Backwards from the path's end over the saddle.", "rates": [{"celsius": 400, "log10_per_second": {"r²SCAN+rVV10": 1.5, "HSE06-D3(BJ)": 1.9, "rev-vdW-DF2": 2.8, "RPBE": 1.2}, "spread_in_decades": 1.3}, {"celsius": 600, "log10_per_second": {"r²SCAN+rVV10": 4.0, "HSE06-D3(BJ)": 4.3, "rev-vdW-DF2": 5.1, "RPBE": 3.8}, "spread_in_decades": 1.1}, {"celsius": 800, "log10_per_second": {"r²SCAN+rVV10": 5.7, "HSE06-D3(BJ)": 5.9, "rev-vdW-DF2": 6.5, "RPBE": 5.5}, "spread_in_decades": 0.8}, {"celsius": 1000, "log10_per_second": {"r²SCAN+rVV10": 6.8, "HSE06-D3(BJ)": 7.0, "rev-vdW-DF2": 7.5, "RPBE": 6.6}, "spread_in_decades": 0.7}]}]}, "states": {"about": "All of these are r²SCAN+rVV10's, unless a key names another method. An atom's number is its place in the cell, and a bonded neighbour is any atom within about 1.3 times the sum of the covalent radii, which at a saddle can be a mere contact. Energies count from the surface before the step, with any arriving gas far away. An imaginary wavenumber is from DFT's curvature along a direction that the optimiser's model gave, so its size is a lower limit. Stiff vibrations are the harmonic ones above 1300 cm⁻¹, of the atoms around the reacting bonds alone. Bader's charges are left out where their basins were doubtful, and on a slab with covalent bonds between like atoms, where their signs can mislead. Löwdin's are on another scale, and are too positive by the electrons that their orbitals miss, as their mean shows. A slab's gap and edges are those of the whole thin slab at its k-points, surface states and underside included, so they aren't the material's own. Those points omit Γ, so they can overstate even the slab's gap, and serve only to compare states. Where a molecule has no bound empty level, its LUMO is a state of its box. The dipole is the whole cell's, and is positive where its positive end is on top.", "in_order": [{"state": "the surface before the step", "is": "a minimum", "bonded_neighbours_Å": {"Ge10": "Si22 2.45, Si26 2.45, Ge9 2.51", "Ge11": "Si23 2.37, Si27 2.37, Ge12 2.52"}, "loewdin_charges_e": {"Ge10": -0.15, "Ge11": 0.19, "mean of all atoms": 0.04}, "gap_eV": {"r²SCAN+rVV10": 0.88, "HSE06-D3(BJ)": 1.3}, "band_edges_from_the_vacuum_eV": {"r²SCAN+rVV10": {"highest_filled": -5.35, "lowest_empty": -4.47}, "HSE06-D3(BJ)": {"highest_filled": -5.51, "lowest_empty": -4.21}}, "dipole_e_Å": -0.07}, {"state": "the arriving gas", "is": "a molecule of Ge₂H₆", "lengths_Å": {"Ge145–Ge146": 2.4}, "stiff_vibrations_per_cm": [2136, 2141, 2145, 2146, 2155, 2156], "bonded_neighbours_Å": {"Ge145": "H152 1.52, H151 1.52, H150 1.52, Ge146 2.40", "Ge146": "H148 1.52, H149 1.52, H147 1.52, Ge145 2.40"}, "loewdin_charges_e": {"Ge145": 0.28, "Ge146": 0.28, "mean of all atoms": 0.04}, "homo_lumo_gap_eV": {"r²SCAN+rVV10": 6.99, "HSE06-D3(BJ)": 7.16}}, {"state": "the adsorbed complex", "is": "a minimum off the path, the lowest that was found with the gas whole, which may lie at another site", "energy_eV": -0.63, "lengths_Å": {"Ge145–Ge146": 2.41, "H151–Ge11": 1.89, "Ge145–Ge11": 3.32}, "stiff_vibrations_per_cm": [1788, 2124, 2132, 2146, 2154, 2163], "bonded_neighbours_Å": {"Ge11": "H151 1.89, Si23 2.38, Si27 2.39, Ge12 2.55", "Ge145": "H152 1.52, H150 1.53, H151 1.59, Ge146 2.41", "Ge146": "H148 1.52, H149 1.52, H147 1.52, Ge145 2.41", "H151": "Ge145 1.59, Ge11 1.89"}, "loewdin_charges_e": {"Ge11": 0.15, "Ge145": 0.36, "Ge146": 0.28, "H151": -0.06, "mean of all atoms": 0.04}, "gap_eV": {"r²SCAN+rVV10": 0.89, "HSE06-D3(BJ)": 1.3}, "dipole_e_Å": 0.27, "other_bonds_since_the_reactants": "Ge11–H151 formed"}, {"state": "the path's start", "is": "a minimum", "energy_eV": -0.54, "lengths_Å": {"Ge145–Ge11": 4.3, "Ge146–Ge10": 4.5, "Ge145–Ge146": 2.4}, "other_bonds_since_the_reactants": "Ge11–H149 formed"}, {"state": "the saddle", "is": "a saddle", "energy_eV": 0.0, "lengths_Å": {"Ge145–Ge11": 2.73, "Ge146–Ge10": 2.91, "Ge145–Ge146": 2.68}, "angles_deg": {"Ge146–Ge145–Ge11": 72, "Ge145–Ge146–Ge10": 178}, "imaginary_wavenumber_per_cm": 116, "stiff_vibrations_per_cm": [2031, 2121, 2139, 2148, 2197, 2199], "bonded_neighbours_Å": {"Ge10": "Si26 2.44, Si22 2.44, Ge9 2.50, Ge146 2.91", "Ge11": "Si23 2.41, Si27 2.41, Ge12 2.58, Ge145 2.73", "Ge145": "H150 1.52, H152 1.52, H151 1.54, Ge146 2.68, Ge11 2.73", "Ge146": "H149 1.51, H148 1.51, H147 1.51, Ge145 2.68, Ge10 2.91"}, "loewdin_charges_e": {"Ge10": -0.16, "Ge11": 0.08, "Ge145": 0.21, "Ge146": 0.35, "mean of all atoms": 0.04}, "gap_eV": {"r²SCAN+rVV10": 0.83, "HSE06-D3(BJ)": 1.21}, "dipole_e_Å": 0.15}, {"state": "the path's end", "is": "a minimum", "energy_eV": -1.5, "lengths_Å": {"Ge145–Ge11": 2.42, "Ge146–Ge10": 2.42, "Ge145–Ge146": 4.1}, "stiff_vibrations_per_cm": [2081, 2113, 2116, 2128, 2147, 2163], "bonded_neighbours_Å": {"Ge10": "Si26 2.39, Si22 2.39, Ge146 2.42, Ge9 2.48", "Ge11": "Si23 2.39, Si27 2.39, Ge145 2.42, Ge12 2.58", "Ge145": "H152 1.53, H150 1.53, H151 1.54, Ge11 2.42", "Ge146": "H147 1.52, H149 1.52, H148 1.53, Ge10 2.42"}, "loewdin_charges_e": {"Ge10": -0.04, "Ge11": -0.05, "Ge145": 0.25, "Ge146": 0.3, "mean of all atoms": 0.04}, "gap_eV": {"r²SCAN+rVV10": 0.51, "HSE06-D3(BJ)": 0.85}, "dipole_e_Å": -0.01}]}, "structures": {"about": "Positions in Å of the reacting groups and the atoms that hold them, with the vacuum along +z. The slab is periodic in its plane, so two bonded atoms may be printed a cell apart. The minima and saddles are r²SCAN+rVV10's.", "the path's start": "Ge9 0.93 7.69 14.60; Ge10 3.32 7.69 15.40; Ge11 8.55 7.69 14.70; Ge12 11.00 7.70 15.42; Si22 3.77 5.90 13.79; Si23 7.77 5.64 13.78; Si26 3.77 9.48 13.79; Si27 7.77 9.74 13.76; Ge145 9.13 6.12 18.67; Ge146 7.18 7.08 17.63; H147 6.15 6.09 17.09; H148 6.49 8.15 18.47; H149 7.66 7.90 16.36; H150 9.90 7.24 19.36; H151 8.65 5.11 19.70; H152 10.00 5.44 17.63", "the saddle": "Ge9 0.83 7.69 14.58; Ge10 3.22 7.69 15.29; Ge11 8.56 7.68 14.88; Ge12 11.09 7.69 15.40; Si22 3.76 5.87 13.76; Si23 7.80 5.67 13.81; Si26 3.76 9.51 13.76; Si27 7.80 9.70 13.81; Ge145 8.31 7.62 17.60; Ge146 5.86 7.67 16.53; H147 5.52 6.32 17.14; H148 5.51 8.93 17.29; H149 5.88 7.76 15.02; H150 9.17 8.87 17.77; H151 7.37 7.59 18.83; H152 9.13 6.34 17.69", "the path's end": "Ge9 0.72 7.68 14.52; Ge10 3.15 7.70 15.03; Ge11 8.42 7.67 15.03; Ge12 10.97 7.69 15.43; Si22 3.82 5.79 13.76; Si23 7.83 5.70 13.80; Si26 3.80 9.60 13.73; Si27 7.81 9.66 13.83; Ge145 7.32 7.48 17.17; Ge146 3.24 7.84 17.45; H147 3.52 6.47 18.05; H148 1.85 8.30 17.88; H149 4.27 8.86 17.89; H150 7.04 8.84 17.82; H151 5.96 6.78 16.97; H152 8.13 6.63 18.14"}, "run_times": ["relaxations with the learned potential PET-MAD and D3(BJ) (144 atoms): 23 s on 8 vCPUs (Intel Xeon).", "r²SCAN+rVV10 relaxation in our DFT code, with the learned potential PET-MAD choosing the steps, 11 runs (144 to 154 atoms): 54 to 2,731 s each on 16 vCPUs (AMD EPYC, Intel Xeon).", "r²SCAN+rVV10 single point in our DFT code, with a search for lower electronic states, 12 runs (144 to 152 atoms): 71 to 442 s each on 16 vCPUs (AMD EPYC, Intel Xeon).", "search for the step's paths with the learned potential PET-MAD and D3(BJ) (152 atoms): 6,219 s on 16 vCPUs (AMD EPYC).", "r²SCAN+rVV10 relaxation of a molecule in our DFT code, with the learned potential PET-MAD choosing the steps (8 atoms): 21 s on 8 vCPUs (AMD EPYC).", "r²SCAN+rVV10 single point of a molecule in our DFT code, with a search for lower electronic states (8 atoms): 20 s on 8 vCPUs (AMD EPYC).", "r²SCAN+rVV10 search for saddles and their ends in our DFT code, with the learned potential PET-MAD choosing the steps (152 atoms): 1,636 s on 16 vCPUs (AMD EPYC).", "rev-vdW-DF2 single point of a molecule in our DFT code, with a search for lower electronic states (8 atoms): 14 s on 8 vCPUs (AMD EPYC).", "RPBE single point of a molecule in our DFT code, with a search for lower electronic states (8 atoms): 6 s on 8 vCPUs (AMD EPYC).", "HSE06-D3(BJ) single point of a molecule in our DFT code, with a search for lower electronic states (8 atoms): 18 s on 8 vCPUs (AMD EPYC).", "rev-vdW-DF2 single point in our DFT code, with a search for lower electronic states, 2 runs (144 to 152 atoms): 69 to 93 s each on 16 vCPUs (AMD EPYC).", "RPBE single point in our DFT code, with a search for lower electronic states, 2 runs (144 to 152 atoms): 60 to 164 s each on 16 vCPUs (AMD EPYC, Intel Xeon).", "HSE06-D3(BJ) single point in our DFT code, with a search for lower electronic states (144 atoms): 22 s on one H200.", "rev-vdW-DF2 single points on 3 structures in our DFT code, with a search for lower electronic states (152 atoms): 342 s on 16 vCPUs (Intel Xeon).", "RPBE single points on 3 structures in our DFT code, with a search for lower electronic states (152 atoms): 300 s on 16 vCPUs (AMD EPYC).", "HSE06-D3(BJ) single points on 3 structures in our DFT code, with a search for lower electronic states (152 atoms): 64 s on one H200.", "r²SCAN+rVV10 force constants by finite differences in our DFT code, 4 runs (144 to 152 atoms): 698 to 1,829 s each on 16 vCPUs (AMD EPYC).", "r²SCAN+rVV10 force constants by finite differences in our DFT code (8 atoms): 106 s on 8 vCPUs (AMD EPYC).", "search for the lowest product with the learned potential PET-MAD and D3(BJ) (152 atoms): 386 s on 16 vCPUs (AMD EPYC).", "HSE06-D3(BJ) single point in our DFT code, with a search for lower electronic states (152 atoms): 894 s on 16 vCPUs (AMD EPYC)."]}